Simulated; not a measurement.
{"formula": "CsPbI3", "space_group": "Pnma", "property": "the band gap in LAK, TASK, mTASK or HLE17, semilocal stand-ins for a hybrid", "method": {"name": "a meta-GGA made for gaps, starting from the crystal as relaxed in r²SCAN+rVV10", "program": "VASP 6.6.1", "settings": {"functional": "HLE17"}, "run_in": "HLE17", "in_general": "Each meta-GGA is self-consistent on the ground state's structure and magnetic order, without spin–orbit coupling. Against measured gaps, our mean signed errors for s–p semiconductors and for insulators over 4.5 eV were: TASK +0.1 and −0.5 eV, mTASK +0.4 and +0.5, LAK −0.2 and −2.4, HLE17 −0.3 and −1.7, and r²SCAN −0.6 and −2.5. All were low for oxides with empty d shells, and TASK averaged −0.7 in oxides and fluorides. VASP gives the levels, and our own scripts find the band edges. Any check in GPAW calls Libxc through a wrapper of our own for LAK and HLE17, and makes some of its PAW files afresh.", "caveats": ["HLE17's authors scaled its exchange and correlation empirically, partly to match semiconductors' measured band gaps, and this crystal may have been among those used.", "Two forms have this group. This is the yellow one, and the black perovskite is calculated apart."]}, "structure": {"cell": {"a": 10.448, "b": 4.789, "c": 17.746}, "sites": [["Cs", "4c", 0.0836, 0.25, 0.1715], ["Pb", "4c", 0.3396, 0.25, 0.9391], ["I", "4c", 0.1999, 0.25, 0.7862], ["I", "4c", 0.3385, 0.25, 0.5022], ["I", "4c", 0.4669, 0.25, 0.1142]], "relaxed_in": "r²SCAN+rVV10", "starting_structure": "a measured one from the Crystallography Open Database"}, "values": {"band_gap_in_HLE17_in_eV": 3.19, "excess_of_the_least_direct_gap_over_the_band_gap_in_HLE17_in_eV": 0.02}, "notes_on_the_results": {"notes": ["Band gap in HLE17, by VASP, on the structure that r²SCAN+rVV10 gave: 3.19 eV, indirect, from a point near k = (0, 0.16, 0) to the zone-boundary point k = (0.5, 0, 0.5). The least direct gap is 3.21 eV, at a point near k = (0.39, 0, 0). Here k is in the reciprocal axes of the conventional cell.", "Band gap in r²SCAN+rVV10 itself, by our DFT code in the ground state: 2.82 eV, indirect, from a point near k = (0, 0.17, 0) to the zone-boundary point k = (0.5, 0, 0.5)."]}, "run_times": {"this_calculation": ["VASP, HLE17 ground state and band-edge search (20 atoms, 12 k-points): 19 min on 16 vCPUs (AMD EPYC)."]}}